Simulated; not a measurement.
{"material": "amorphous Si₆₇H₂₃N₁₀ at 2.330 g/cm³", "nominal_atomic_percent": {"H": 23.0, "N": 10.0, "Si": 67.0}, "how_its_cells_were_made": "Learned potentials (NEPs) cooled 6 melts of about 120 atoms (starting temperature 2700 to 3100 K) at 5.8 to 25 K/ps, at the stated density. Of several coolings of each, the amorphous one of lowest energy was annealed by the learned potential PET-MAD. The amorphous ones were 6 from NEP89. VASP, in r²SCAN+rVV10 without spin, then relaxed each glass's atoms at 0 K. Springs hindered gas molecules from forming while it was hot. The density is an input. So fast a quench leaves far more dangling bonds than a real film has, and the composition may really crystallise or unmix.", "cell": "Number 2 of 6. One cell's values scatter about the glass's.", "atoms_in_the_cell": {"H": 28, "N": 12, "Si": 81}, "structure": {"method": "A learned potential's quench, last relaxed in r²SCAN+rVV10 by our DFT code.", "cubic_cell_side_angstrom": 12.076, "positions_angstrom": {"H": [[5.81, 9.6, 2.33], [11.84, 7.69, 3.1], [11.43, 6.43, 9.7], [11.9, 7.96, 8.02], [11.33, 7.08, 0.22], [0.43, 9.95, 0.77], [7.79, 11.19, 1.82], [7.27, 8.29, 2.85], [8.04, 10.61, 6.61], [10.8, 9.13, 10.19], [10.41, 11.37, 9.11], [6.17, 11.87, 9.83], [4.51, 0.98, 6.01], [6.26, 1.33, 4.94], [10.66, 10.29, 0.43], [1.06, 8.09, 10.23], [5.95, 10.13, 3.8], [1.49, 7.72, 3.74], [1.17, 11.53, 3.73], [11.62, 4.75, 10.29], [9.56, 7.3, 11.1], [8.69, 0.88, 1.51], [11.5, 11.11, 11.24], [1.03, 10.31, 9.82], [7.7, 11.58, 4.24], [6.65, 11.23, 11.63], [11.05, 11.97, 1.7], [6.68, 12.02, 6.36]], "N": [[5.48, 9.34, 9.83], [9.34, 7.43, 8.66], [7.06, 5.64, 7.65], [7.01, 6.99, 10.01], [6.36, 8.46, 0.31], [9.09, 0.11, 11.18], [7.1, 8.56, 7.68], [4.18, 4.46, 4.12], [8.18, 10.43, 1.25], [11.61, 1.34, 10.21], [9.22, 8.28, 1.2], [8.19, 9.44, 10.57]], "Si": [[7.29, 5.01, 2.2], [1.62, 1.43, 3.1], [3.34, 10.62, 1.38], [9.08, 12.04, 4.58], [10.41, 10.32, 3.76], [2.2, 3.48, 6.46], [1.87, 7.21, 1.01], [2.45, 5.48, 9.48], [10.67, 12.0, 10.41], [5.6, 4.13, 11.34], [3.32, 11.86, 11.53], [10.79, 2.91, 2.52], [7.31, 2.7, 2.75], [11.17, 5.27, 6.75], [3.68, 6.97, 8.12], [9.62, 3.61, 7.15], [9.17, 2.17, 3.91], [2.4, 0.62, 8.4], [5.46, 5.9, 6.9], [0.96, 5.06, 5.31], [1.08, 5.04, 1.19], [5.92, 6.97, 4.92], [6.24, 2.53, 5.81], [7.74, 4.2, 8.49], [5.2, 0.64, 10.56], [5.38, 1.64, 2.24], [11.95, 1.09, 1.64], [2.44, 10.74, 9.69], [4.42, 9.92, 6.55], [6.69, 8.5, 10.72], [9.52, 8.39, 10.13], [0.63, 10.13, 3.94], [7.82, 5.8, 4.32], [7.37, 5.35, 10.53], [10.11, 6.82, 1.04], [1.79, 12.04, 6.3], [8.06, 10.86, 11.53], [11.81, 4.13, 11.62], [11.02, 1.74, 6.92], [0.41, 1.88, 8.78], [10.91, 6.51, 3.15], [4.32, 3.67, 2.58], [9.82, 6.57, 5.15], [7.8, 9.2, 6.2], [10.96, 6.85, 8.36], [4.97, 8.96, 1.29], [2.25, 7.41, 10.83], [8.6, 1.46, 0.13], [0.86, 1.84, 5.38], [8.17, 3.72, 5.32], [2.34, 3.15, 1.67], [4.42, 3.95, 5.77], [0.08, 4.63, 3.22], [5.23, 5.23, 1.21], [2.56, 8.44, 6.64], [10.79, 9.9, 7.32], [9.87, 9.84, 1.59], [0.4, 1.95, 11.59], [3.97, 6.98, 1.83], [9.9, 8.81, 5.47], [1.36, 9.39, 1.79], [6.1, 9.89, 8.26], [0.79, 9.97, 6.32], [3.72, 0.14, 3.08], [2.66, 2.05, 11.72], [8.63, 5.25, 0.36], [2.12, 7.03, 4.89], [0.9, 4.14, 8.33], [9.66, 11.92, 6.82], [5.92, 9.25, 4.98], [7.6, 8.71, 1.47], [4.3, 1.96, 8.86], [6.29, 2.01, 0.05], [9.86, 3.38, 0.45], [6.49, 2.16, 8.07], [4.03, 6.19, 3.98], [7.38, 12.0, 7.69], [3.63, 3.65, 10.27], [7.66, 7.12, 8.39], [3.86, 11.86, 5.42], [3.81, 8.78, 9.64]]}}, "density": {"method": "It's an input.", "g_per_cm3": 2.33}, "pressure": {"method": "The static pressure at that density, in r²SCAN+rVV10 by our DFT code.", "known_error": "It was within 1.5 GPa of VASP's in 19 films. It depends on the quench, and isn't a prediction of a deposited film's stress.", "gpa": 5.4}, "thermal_conductivity": {"method": "Calculated by the harmonic theory of Allen and Feldman, in r²SCAN+rVV10 without spin, by our plane-wave PAW DFT code. That relaxed the cell's atoms again at its volume, to 0.003 eV/Å, and found its force constants by perturbation theory, at 500 eV and the k-point (¼, ¼, ¼). They were interpolated to 4×4×4 wavevectors. The long-ranged forces of the Born charges are left out in this cell, where the filled and empty levels at that k-point, which may be a defect's, lie within 0.5 eV, and the levels there are smeared by 0.05 eV. A mode's diffusivity sums its couplings to the others by the heat flux, and we gave that sum's delta function a Gaussian's standard deviation of 1.2 meV, which is four spacings of the lower half of the modes. The modes have Bose–Einstein statistics, and the structure is frozen at every temperature. Anharmonicity, the long free paths of sound waves, any electrons' heat and a film's interfaces are left out.", "known_error": "It failed its check, and can read far too low. For 17 films of silicon nitride, silicon and carbon at room temperature, it gave a median 0.7 of the measured value, and 0.4 to 1.0 for eight in ten. It told them apart no better than one constant does. Hydrogenated silicon came out at a third of the measured value, and a bulk diamond-like carbon at under a tenth. Three carbon films read 0.8 to 1.5 at room temperature, and 0.4 to 0.9 at 100 K.", "at_300_k_w_per_m_k": 0.645, "along_x_y_and_z_at_300_k_w_per_m_k": [0.59, 0.732, 0.612], "by_temperature_w_per_m_k": {"100 K": 0.374, "150 K": 0.494, "200 K": 0.568, "250 K": 0.614, "300 K": 0.645, "400 K": 0.68, "500 K": 0.699, "600 K": 0.71}}, "run_times": ["r²SCAN+rVV10 relaxation, perturbation theory and Allen–Feldman sums in our DFT code (121 atoms): 2,249 s on 16 vCPUs (AMD EPYC)."]}